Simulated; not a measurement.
{"formula": "Pd3Se8", "space_group": "R-3", "property": "optical response and colour of a metal", "method": {"name": "r²SCAN", "program": "dft", "known_error": "In our tests on 21 metals, its reflectance near 633 nm missed the measured one by 4 percentage points in the median, but by 19 to 28 in copper, TiN and AuAl₂, and in an earlier test by 38 in VN."}, "notes": ["The spectrum is that of independent particles, without local fields or spin–orbit coupling. The free electrons' damping isn't calculated, but taken as 0.1 eV. The transitions between bands are smeared by 0.1 eV, and their lifetimes, which would smooth peaks and dips, are left out.", "A reflectance is a flat surface's at normal incidence, and the colour is that of its mirror reflection in daylight. They and ε are means over polarisations. The film is free-standing and has that mean ε, and the sunlight is AM1.5G. The sphere is far smaller than the wavelength, and a value for a range is a mean over photon energy. The dip is the lowest clear local minimum from 390 to 750 nm, and its place is only rough.", "The lowest plasmon is taken as the first energy at which ε₁ rises through zero with an ε₂ under 2, or under 5 if that zero is sharp. The strongest peak of energy loss can lie far higher. Over 8 eV ε₁ often grazes zero, so the plasmon can be many eV wide, and another zero could have counted. Its energy hasn't been tested against measurement."], "structure": {"cell": {"a": 8.878, "c": 10.407}, "sites": [["Pd", "9d", 0.5, 0, 0.5], ["Se", "6c", 0, 0, 0.1126], ["Se", "18f", 0.0232, 0.264, 0.3718]], "relaxed_in": "r²SCAN", "starting_structure": "a calculated one, made by putting other elements into a structure from the Materials Project or the Crystallography Open Database and relaxing it with the learned potential PET-OMat"}, "values": {"unscreened_plasma_energy_of_free_electrons_eV": 2.87, "least_unscreened_plasma_energy_over_polarisations_eV": 2.77, "polarisation_of_plasmon_and_onset": "none, as they are those of the mean ε", "lowest_plasmon_eV": 20.64, "interband_onset_eV": null, "reflectance_percent": {"450 nm": 37, "550 nm": 40, "633 nm": 43, "650 nm": 43}, "permittivity_at_633_nm": {"ε1": 1.3, "ε2": 13}, "dip_in_reflectance": {"wavelength_nm": 440, "reflectance_percent": 37}, "interband_ε2": {"0.5 eV": 42, "0.75 eV": 27, "1 eV": 16, "1.25 eV": 15, "1.5 eV": 14, "2 eV": 12, "3 eV": 10, "5 eV": 5.1}, "colour_CIELAB": {"L*": 70, "a*": 0, "b*": 4, "C*": 4}, "sunlight_absorbed_by_an_opaque_piece_percent": 51, "daylight_through_a_10_nm_film_percent": 37, "width_of_hyperbolic_range_eV": 0.0, "absorption_of_a_small_sphere_in_water_um2_per_um3": {"400 to 700 nm": 19, "700 to 1350 nm": 9.1}, "mean_interband_ε2_from_800_to_2500_nm": 21}, "ground_state": {"method": "r²SCAN", "program": "dft", "energy_above_hull_meV_per_atom": 32, "magnetic_order": "none"}, "notes_on_the_results": {"notes": ["The free electrons' plasma energy is 2.87 eV (2.9 across c and 2.8 along c). The mean ε₁ first rises through zero at 1.15 eV, but with an ε₂ of 16 that is too damped to count as a plasmon. The lowest zero that is sharp, or has little loss, is the plasmon at 20.64 eV.", "The mean ε₂ of the transitions between bands is already over 1 at 0.3 eV, the lowest energy that is looked at, so no onset is given. A clear window, in which it stays under 1 just above the plasmon, is looked for only where the plasmon lies under 5 eV.", "At 633 nm, by axis, ε is 2.2 + 9.2i across c and −0.41 + 20i along c. Depending on the polarisation, it reflects 37% across c and 54% along c, a contrast of 17 points.", "Between 0.5 and 5 eV, a small sphere of it in water absorbs with its most prominent peak at 4.04 eV, where its cross-section for each volume is 60 μm² per μm³ and ε is −1.8 + 4.7i for the polarisation that absorbs most. The sphere's plasmon needs ε₁ near −3.5 and a small ε₂.", "From 1.93 eV to 2.72 eV, ε₁ is negative for one polarisation and positive for another, and that is the widest of several such stretches. But to count as hyperbolic it has to be larger in size than ε₂ in both, and no such range is 0.05 eV wide. Within that stretch it comes nearest at 2.44 eV, where ε is 3.2 + 9.6i across c and −1.0 + 13i along c."]}, "run_times": {"this_property": ["r²SCAN single point with independent-particle optics (11 atoms, 250 k-points, 83 empty bands): 44 min on 16 vCPUs (AMD EPYC)."]}}